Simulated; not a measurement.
{"formula": "Ba5Ga5Sn", "space_group": "P-6m2", "property": "surface energy and work function", "of": {"face": "(1 0 -1 1)", "terminations": ["BaGa, with 2 Ba at 0.60 Å beneath it as cut", "BaGa, with Ba at 0.96 Å beneath it as cut"]}, "method": {"name": "r²SCAN on a slab", "program": "dft", "known_error": "In our r²SCAN tests, work functions were 0.2 eV too low on average and up to 0.7 (37 faces of 16 crystals), and five elements' mean surface energies within 21% of measurement; compounds' are untested."}, "notes": ["The surface stress is rough: in our test on one face of a metal, it went from 0.8 to 1.9 N/m with the mesh and the thickness.", "The cut breaks 16.4 Ba–Ga (3.50 to 3.77 Å), 11.0 Ba–Ba (3.65 to 4.46 Å), 5.5 Ba–Sn (3.50 to 4.15 Å) and 2.7 Ga–Ga (2.65 Å) bonds per nm², for the two new faces together.", "The slab's two sides differ, so its energy and stress are their means, and any pair of numbers is in the order of the terminations.", "The slab is bare and stoichiometric. A learned potential (PET-OMat) chose its cut and starting positions, from which r²SCAN relaxed it, with its middle held. A reconstruction may have been missed, and no other thickness was tried.", "The values leave out spin–orbit coupling."], "caution": "Some of these results are doubtful; see the notes after them.", "structure": {"cell": {"a": 6.06, "c": 10.848}, "sites": [["Ba", "1a", 0, 0, 0], ["Ba", "2h", "1/3", "2/3", 0.3316], ["Ba", "2i", "2/3", "1/3", 0.2055], ["Ga", "2g", 0, 0, 0.3352], ["Ga", "3k", 0.8133, 0.1867, 0.5], ["Sn", "1c", "1/3", "2/3", 0]], "relaxed_in": "r²SCAN", "starting_structure": "a calculated one from the Materials Project", "slab": {"atoms": 33, "thickness_A": 14.2, "surface_cell": {"a": 6.06, "b": 12.43, "gamma": 75.9}}}, "values": {"mean_surface_energy_J_per_m2": 0.58, "work_function_eV": [2.21, 2.25], "mean_tensile_surface_stress_averaged_over_directions_N_per_m": 0.5, "outer_atoms_move_out_from_slab_middle_A": [{"Ga": -0.39, "Ba": 0.06}, {"Ba": -0.07, "Ga": -0.39}]}, "ground_state": {"method": "r²SCAN", "program": "dft", "energy_above_hull_meV_per_atom": 10, "magnetic_order": "none"}, "notes_on_the_results": {"notes": ["Another cut of this face, which the learned potential puts about as low or lower, wasn't calculated to the end or failed a check."]}, "run_times": {"this_property": ["The learned potential PET-OMat, first guess at the structure, which DFT may not use (11 atoms): 8 s on 4 vCPUs (Intel Xeon).", "The learned potential PET-OMat, screening and relaxations of candidate slabs, 3 runs (at most 112 atoms): from 95 s (1 face) to 6.7 min (12 faces) on 16 vCPUs (AMD EPYC), summing to 9.9 min.", "r²SCAN relaxation in a fixed cell, 6 runs (cell with vacuum): from 13 s (11 atoms, 36 k-points, 4 steps) to 5.5 min (66 atoms, 9 k-points, 8 steps) on 16 vCPUs (AMD EPYC), summing to 10 min.", "r²SCAN single point, 3 runs (11 atoms): from 34 s (81 k-points, cell with vacuum) to 2.3 min (585 k-points) on 4 vCPUs (AMD EPYC), summing to 3.5 min.", "r²SCAN single point, 8 runs: from 33 s (22 atoms, 45 k-points, cell with vacuum) to 4.7 min (66 atoms, 25 k-points, cell with vacuum) on 16 vCPUs (AMD EPYC), summing to 13 min.", "Together these used 9.0 vCPU-hours.", "These runs were for 6 cuts of its faces together."]}}